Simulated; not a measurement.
{"formula": "Nb2PdSe2S4", "space_group": "C2/m", "property": "lattice thermal conductivity", "of": {"temperature_K": 300}, "method": {"name": "the phonons' Boltzmann equation with three-phonon, four-phonon and isotope scattering but none by electrons, and wave-like tunnelling between branches, on forces from r²SCAN+rVV10", "program": "The DFT code, phono3py 4.13 and FourPhonon 1.3, with our own scripts for the force constants", "known_error": "In our test on six metals, against the lattice's part in published calculations that have the electrons' scattering, three came within 15% and three were about 2 to 4 times too high, and four carbides and nitrides that we checked for their high values were 4 to 9 times too high."}, "notes": ["Se and S are ordered here on sites with like surroundings, over which a real sample may mix them at random. The conductivity is the ordered model's. Scattering by disorder is left out, so the disordered alloy's may be several times lower, above all where it mixes unlike masses.", "The conductivity is a mean over directions, for the perfect lattice as it is at 0 K, whether or not that survives to this temperature.", "The force constants were fitted to the forces in 158 randomly displaced supercells, without the long-range forces of Born charges, which need a gap.", "Across weak bonds the value is the least sure: in three layered crystals, other random supercells moved it by 11 to 24%, and the ratio of the best direction to the worst by up to 37%.", "The strongest bonds set the cubic forces' share, which says little of a loosely held atom.", "The carriers' medians are weighted by the heat that each mode carries, and that of the free path needn't be the product of the other two. These medians follow whichever modes still carry the heat, so more scattering can raise them.", "The carriers' speed along a direction is only its part that way, and the figures that name no direction are of the mean.", "Branches are counted from the lowest at each wavevector.", "The phonons' mesh has 1,330 wavevectors, and a listed mode's share of the heat is that of all its equivalent wavevectors together. The modes nearest Γ also stand for the longer waves that the mesh misses, so their shares, and those of the lowest frequencies, depend on the mesh.", "Tunnelling between branches is in the conductivity, and is left out of the shares of the heat and of the medians.", "The grains' walls are taken to scatter every phonon. The values by axis within one grain include tunnelling.", "An element's sites are numbered in the order in which the structure lists them.", "The heat capacity and the diffusivity too are the vibrations' alone.", "The supercells' electrons are smeared by 0.2 eV, which weakens any anomaly that comes from the Fermi surface.", "Wavevectors q are in the reciprocal axes of the conventional cell."], "structure": {"cell": {"a": 12.221, "b": 3.307, "c": 9.982, "beta": 115}, "sites": [["Pd", "2a", 0, 0, 0], ["Nb", "4i", 0.3183, 0, 0.707], ["Se", "4i", 0.0026, 0, 0.2473], ["S", "4i", 0.2097, 0, 0.1251], ["S", "4i", 0.3334, 0, 0.4544]], "relaxed_in": "r²SCAN+rVV10", "starting_structure": "a calculated one from the Open Quantum Materials Database"}, "values": {"conductivity_W_per_m_K": 16, "conductivity_by_axis_W_per_m_K": {"a": 2.7, "b": 28, "c": 12}, "principal_conductivities_W_per_m_K": [2.2, 17, 28], "isotopically_pure_conductivity_W_per_m_K": 16, "conductivity_in_100_nm_grains_W_per_m_K": 8.2, "conductivity_by_axis_within_one_100_nm_grain_W_per_m_K": {"a": 1.1, "b": 16, "c": 5.3}, "frequency_below_which_heat_is_carried_in_100_nm_grains_cm-1": {"50%": 75, "90%": 172}, "percent_of_heat_by_the_lowest_three_branches_in_100_nm_grains": 45, "lattice_thermal_diffusivity_mm2_per_s": 8.5, "isochoric_heat_capacity_MJ_per_m3_K": 1.83, "heat_carriers": {"median_free_path_nm": 88, "median_speed_km_per_s": 2.8, "median_lifetime_ps": 29, "percent_of_heat_capacity_that_carries_half_the_heat": 1.9}, "heat_carriers_along_the_best_direction": {"median_speed_km_per_s": 2.7, "median_lifetime_ps": 20, "percent_of_heat_capacity_that_carries_half_the_heat": 1.6}, "heat_carriers_along_the_worst_direction": {"median_speed_km_per_s": 1.3, "median_lifetime_ps": 76, "percent_of_heat_capacity_that_carries_half_the_heat": 0.17}, "frequency_below_which_heat_is_carried_cm-1": {"50%": 52, "90%": 145}, "percent_of_heat_by_frequency_cm-1": {"0 to 20": 6, "20 to 40": 29, "40 to 60": 21, "60 to 80": 13, "80 to 100": 8, "100 to 120": 6, "120 to 140": 5, "140 to 160": 4, "160 to 180": 2, "180 to 200": 1, "over 200": 4}, "percent_of_heat_by_branch": {"1": 17, "2": 24, "3": 22, "4": 8, "5": 9, "6": 5, "7 to 27": 15}, "modes_that_carry_the_most_heat": [{"branch": 3, "at": "q = (1/5, 0, 0)", "equivalent_wavevectors": 2, "frequency_cm-1": 22, "speed_km_per_s": 4.9, "lifetime_ps": 160, "percent_of_heat": 1.7}, {"branch": 3, "at": "q = (1/5, 1/19, 0)", "equivalent_wavevectors": 4, "frequency_cm-1": 33, "speed_km_per_s": 5.0, "lifetime_ps": 90, "percent_of_heat": 1.7}, {"branch": 3, "at": "q = (0, 0, 1/7)", "equivalent_wavevectors": 2, "frequency_cm-1": 29, "speed_km_per_s": 5.5, "lifetime_ps": 120, "percent_of_heat": 1.5}, {"branch": 3, "at": "q = (1/5, 1/19, −1/7)", "equivalent_wavevectors": 4, "frequency_cm-1": 32, "speed_km_per_s": 5.0, "lifetime_ps": 79, "percent_of_heat": 1.5}, {"branch": 3, "at": "q = (0, 1/19, 1/7)", "equivalent_wavevectors": 4, "frequency_cm-1": 35, "speed_km_per_s": 4.7, "lifetime_ps": 88, "percent_of_heat": 1.4}, {"branch": 2, "at": "q = (1/5, 1/19, 0)", "equivalent_wavevectors": 4, "frequency_cm-1": 22, "speed_km_per_s": 3.9, "lifetime_ps": 110, "percent_of_heat": 1.2}, {"branch": 3, "at": "q = (0, 1/19, 0)", "equivalent_wavevectors": 2, "frequency_cm-1": 30, "speed_km_per_s": 5.5, "lifetime_ps": 91, "percent_of_heat": 1.2}, {"branch": 2, "at": "q = (1/5, 0, −1/7)", "equivalent_wavevectors": 2, "frequency_cm-1": 12, "speed_km_per_s": 2.9, "lifetime_ps": 230, "percent_of_heat": 0.8}], "heat_capacity_weighted_anharmonic_linewidth_percent_of_frequency": 0.86, "cubic_forces_at_classical_thermal_displacements_percent_of_harmonic": 16, "four_phonon_percent_of_heat_carrying_phonons_scattering": 5, "tunnelling_percent_of_conductivity": 1}, "ground_state": {"method": "r²SCAN+rVV10", "program": "dft", "energy_above_hull_meV_per_atom": 0, "magnetic_order": "none"}, "notes_on_the_results": {"notes": ["The direction of the lowest principal value lies 11° from a.", "In r²SCAN+rVV10 the crystal has no gap, or one of under 0.1 eV. Heat that electrons carry, which is most of a good metal's, is left out, and so is their scattering of phonons. In our test, InAs, InSb and black phosphorus, whose calculated gaps are under 0.1 eV, came within 13% of their measured conductivities. Cu, TiC and θ-TaN came within 15% of the lattice's part in published calculations that have that scattering, but W was 4 times as high. Al was about 2 to 3.5 times as high as published even without it. TiN, HfN, TaC and NbC, which were checked for their high values, were 4 to 9 times as high as published lattice parts.", "The conductivity would be 7% higher without four-phonon scattering, and 6% lower in the relaxation-time approximation.", "Our own correction for the longest sound waves, which phono3py's mesh samples poorly, gives 7% of the conductivity.", "By the fitted force constants, the lowest optical mode at Γ is 78 cm⁻¹, moving the atoms mostly along b, with 44% of its kinetic energy on Se, 37% on Nb and 19% on S (16% on S1); and the lowest mode of the waves that double the cell, at q = (1, 0, 1/2), is 29 cm⁻¹, moving the atoms mostly along b, with 32% of its kinetic energy on Nb, 28% on Se, 21% on S (11% on S2) and 20% on Pd. Under 40 cm⁻¹ the fit can be off by tens of cm⁻¹, and can hide a weak instability. A mode can be low because its atoms are heavy, so these shares needn't show which atom is held most loosely.", "A separate calculation of its harmonic spectrum, by frozen waves, found no imaginary mode at its own wavevectors."]}, "run_times": {"this_property": ["Drawing of randomly displaced supercells: 1 s on 4 vCPUs (AMD EPYC).", "r²SCAN+rVV10 single point, 162 runs: from 12 s (27 atoms, 36 k-points) to 1.9 min (45 atoms, 60 k-points) on 16 vCPUs, summing to 91 min.", "phono3py and FourPhonon, phonon Boltzmann transport with three-phonon scattering and randomly sampled four-phonon processes, after a fit of force constants to given forces (9 atoms, 1,330 three-phonon q-points): 6.2 min on 16 vCPUs (AMD EPYC).", "Together these used 26 vCPU-hours."]}}